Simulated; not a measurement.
{"formula": "Mg3InAl", "space_group": "Pnma", "property": "orbital make-up of the electronic states", "method": {"name": "r²SCAN, with Löwdin's projections of the states", "program": "our DFT code", "known_error": "In our tests on 61 crystals, our DFT code and VASP agreed within 0.05 eV on a centre and 1 point on a share nine times in ten, but another choice of orbitals often changes a share by 10 to 60% of itself, and typically moves a centre by 0.1 eV, or by 0.3 for an early metal's d and 0.7 for a metal's p."}, "notes": ["Our DFT code projects the states on free atoms' orbitals, made orthogonal by Löwdin's method, and our own script averages over energy, so counts and shares are approximate.", "A shell's centre is the mean energy of the middle 80% of its filled states, over all its element's atoms, and its marks are the means around their 10% and 90% points. Its count includes its share of the bonds, so a formally empty shell has one too.", "Energies are from the Fermi level, and states are counted down to −17 eV. A shell may have gaps between its marks, so its centre is a mean and needn't be a level. Weight in a distant band can pull a mark far out, and the centre too.", "Densities of states are of both spins, and are converged to about 5%, except beside narrow peaks and in dips. Those at the Fermi level are averaged over about 0.1 eV, so beside a steep edge they take in its tail.", "These states are calculated without spin–orbit coupling, which would split In 5p."], "caution": "Some of these results are doubtful; see the notes after them.", "values": {"filled_shells": {"In 5s": {"electrons_per_atom": 1.6, "centre_eV": -5.65, "lower_mark_eV": -8.2, "upper_mark_eV": -1.8}, "In 5p": {"electrons_per_atom": 3.2, "centre_eV": -2.78, "lower_mark_eV": -5.9, "upper_mark_eV": -0.6}, "Al 3p": {"electrons_per_atom": 2.8, "centre_eV": -3.11, "lower_mark_eV": -6.7, "upper_mark_eV": -0.7}}, "states_at_the_fermi_level_per_eV_per_atom": 0.36, "mean_states_per_eV_per_atom_in_ranges_from_the_fermi_level": {"−1.5 to 0 eV": 0.36, "−0.3 to 0 eV": 0.35, "0 to 0.3 eV": 0.37, "0 to 1.5 eV": 0.39}, "shares_at_the_fermi_level_percent": {"In 5p": 26, "Al 3p": 22, "In 5s": 4, "the rest": 49}, "states_at_the_fermi_level_per_eV_per_atom_of_its_element": {"In 5s": 0.072, "In 5p": 0.46, "Al 3p": 0.39}}, "structure": {"cell": {"a": 6.229, "b": 4.358, "c": 15.449}, "sites": [["Mg", "4c", 0.1174, 0.25, 0.1445], ["Mg", "4c", 0.1302, 0.25, 0.5477], ["Mg", "4c", 0.1317, 0.25, 0.7549], ["In", "4c", 0.1201, 0.25, 0.3514], ["Al", "4c", 0.1143, 0.25, 0.9522]], "relaxed_in": "r²SCAN", "starting_structure": "a calculated one from the Alexandria database"}, "ground_state": {"method": "r²SCAN", "program": "our DFT code", "energy_above_hull_meV_per_atom": 35, "magnetic_order": "none"}, "notes_on_the_results": {"notes": ["Within 1.5 eV of the Fermi level the density of states, per eV and atom and averaged over about 0.1 eV, is highest (0.44) at +1.25 eV. Within 1.5 eV of the Fermi level it is lowest (0.34) at −0.75 eV.", "The rest of the states lies in shells that aren't named, such as most elements' outer s, or in no orbital, as between the atoms. At the Fermi level it is so large that the named shells are a poor description. Most metals' empty p shells aren't projected on, so their neighbours' counts and shares take in part of that weight."]}, "run_times": {"this_property": ["Our DFT code, r²SCAN single point with density of states (20 atoms, 144 k-points, 825-point k-mesh for the density of states): 50 s on 16 vCPUs (Intel Xeon)."]}}